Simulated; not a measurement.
{"formula": "RbCuZrS3", "space_group": "Cmcm", "property": "the gap, split-off energies, and Rashba and valley splittings of an insulator", "method": {"name": "a study of the band edges with spin–orbit coupling, starting from the crystal as relaxed in r²SCAN", "program": "dft", "settings": {"functional": "r2SCAN"}, "run_in": "r²SCAN with spin–orbit coupling", "as_run": ["The DFT code calculated the crystal again in r²SCAN with spin–orbit coupling, self-consistently and with no atom moved."], "in_general": "The DFT code finds the band edges self-consistently with spin–orbit coupling, on the ground state's structure. A Rashba or other linear coefficient is half the slope at which the spins' branches part, from where time reversal joins them. In r²SCAN, split-off energies lie typically 5% under the measurements in Carrier and Wei (arXiv:cond-mat/0403409). One giant Rashba splitting matches Sakano's photoemission (arXiv:1205.3005). The gaps are too narrow. The DFT code gives the levels and spins. Our own scripts take their differences and slopes, and take the crystal field out of a split-off energy by Hopfield's model."}, "notes": ["The DFT code calculated the crystal again in r²SCAN with spin–orbit coupling, self-consistently and with no atom moved.", "The crystal has an inversion, which with time reversal keeps every level twofold, so no band's spins are split."], "values": {"band_gap_with_spin–orbit_coupling_in_r²SCAN_in_eV": 0.84, "split-off_energy_of_the_valence_edge_in_r²SCAN_in_eV": null, "spin_splitting_at_the_valence_edge_in_r²SCAN_in_meV": 0, "linear_coefficient_of_the_valence_edge's_spin_splitting_in_r²SCAN_in_eV_Å": 0, "share_of_Rashba's_pattern_in_the_valence_edge's_spins_in_r²SCAN_in_%": 0, "share_of_the_valence_edge's_spins_on_one_axis_in_r²SCAN_in_%": null, "overall_share_of_the_valence_edge's_spins_on_one_axis_in_r²SCAN_in_%": null, "split-off_energy_of_the_conduction_edge_in_r²SCAN_in_eV": null, "spin_splitting_at_the_conduction_edge_in_r²SCAN_in_meV": 0, "linear_coefficient_of_the_conduction_edge's_spin_splitting_in_r²SCAN_in_eV_Å": 0, "share_of_Rashba's_pattern_in_the_conduction_edge's_spins_in_r²SCAN_in_%": 0, "share_of_the_conduction_edge's_spins_on_one_axis_in_r²SCAN_in_%": null, "overall_share_of_the_conduction_edge's_spins_on_one_axis_in_r²SCAN_in_%": null, "valley_splitting_of_the_valence_edge_in_r²SCAN_in_meV": 0}, "structure": {"cell": {"a": 3.767, "b": 14.742, "c": 9.83}, "sites": [["Rb", "4c", 0, 0.2571, 0.25], ["Cu", "4c", 0, 0.5345, 0.25], ["Zr", "4a", 0, 0, 0], ["S", "4c", 0, 0.9416, 0.25], ["S", "8f", 0, 0.3841, 0.553]], "relaxed_in": "r²SCAN", "starting_structure": "a calculated one from the Alexandria database"}, "notes_on_the_results": {"notes": ["Band gap with the coupling: 0.84 eV, direct, at Γ, against 0.85 eV without it.", "Without the coupling, neither edge is a threefold level that lies clear of the other bands, so no split-off energy is given."]}, "run_times": {"this_calculation": ["r²SCAN+SOC single point with band energies (12 atoms, 81 k-points, with a search for the band edges over many further k-points): 10 s on 16 vCPUs (AMD EPYC)."]}}